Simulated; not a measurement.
{"formula": "ZrNi4Ir", "space_group": "F-43m", "property": "optical response and colour of a metal", "method": {"name": "r²SCAN", "program": "dft", "known_error": "In our tests on 21 metals, its reflectance near 633 nm missed the measured one by 4 percentage points in the median, but by 19 to 28 in copper, TiN and AuAl₂, and in an earlier test by 38 in VN."}, "notes": ["The spectrum is that of independent particles, without local fields or spin–orbit coupling. The free electrons' damping isn't calculated, but taken as 0.1 eV. The transitions between bands are smeared by 0.1 eV, and their lifetimes, which would smooth peaks and dips, are left out.", "A reflectance is a flat surface's at normal incidence, and the colour is that of its mirror reflection in daylight. They and ε are means over polarisations. The film is free-standing and has that mean ε, and the sunlight is AM1.5G. The sphere is far smaller than the wavelength, and a value for a range is a mean over photon energy. The dip is the lowest clear local minimum from 390 to 750 nm, and its place is only rough.", "These are the figures of the magnetic order that is given, and can change much with that order. The plasma energy and colour can be far off if the moments are false.", "The lowest plasmon is taken as the first energy at which ε₁ rises through zero with an ε₂ under 2, or under 5 if that zero is sharp. The strongest peak of energy loss can lie far higher. Over 8 eV ε₁ often grazes zero, so the plasmon can be many eV wide, and another zero could have counted. Its energy hasn't been tested against measurement."], "caution": "The crystal's structure or ground state is in some doubt; see the notes after the results.", "values": {"unscreened_plasma_energy_of_free_electrons_eV": 3.0, "lowest_plasmon_eV": 15.78, "interband_onset_eV": null, "reflectance_percent": {"450 nm": 54, "550 nm": 59, "633 nm": 57, "650 nm": 58}, "permittivity_at_633_nm": {"ε1": -1.1, "ε2": 24}, "dip_in_reflectance": {"wavelength_nm": 420, "reflectance_percent": 50}, "interband_ε2": {"0.5 eV": 106, "0.75 eV": 106, "1 eV": 59, "1.25 eV": 42, "1.5 eV": 33, "2 eV": 24, "3 eV": 17, "5 eV": 9.1}, "plasmonic_quality_−ε1/ε2_at_633_nm": 0.05, "colour_CIELAB": {"L*": 81, "a*": -4, "b*": 4, "C*": 6}, "sunlight_absorbed_by_an_opaque_piece_percent": 36, "daylight_through_a_10_nm_film_percent": 17, "absorption_of_a_small_sphere_in_water_um2_per_um3": {"400 to 700 nm": 13, "700 to 1350 nm": 3.9}, "mean_interband_ε2_from_800_to_2500_nm": 68}, "structure": {"cell": {"a": 6.707}, "sites": [["Zr", "4a", 0, 0, 0], ["Ni", "16e", 0.6233, 0.6233, 0.6233], ["Ir", "4c", 0.25, 0.25, 0.25]], "relaxed_in": "r²SCAN", "starting_structure": "a calculated one, made by putting other elements into a structure from the Materials Project or the Crystallography Open Database and relaxing it with the learned potential PET-OMat"}, "ground_state": {"method": "r²SCAN", "program": "dft", "energy_above_hull_meV_per_atom": 0, "magnetic_order": "ferromagnetic"}, "notes_on_the_results": {"notes": ["The mean ε₁ first rises through zero at 0.25 eV, but with an ε₂ of 128 that is too damped to count as a plasmon. The lowest zero that is sharp, or has little loss, is the plasmon at 15.78 eV.", "Up to 8 eV, the mean ε₂ of the transitions between bands has a local peak of 111 at 0.6 eV. It is already over 1 at 0.3 eV, the lowest energy that is looked at, so no onset is given. A clear window, in which it stays under 1 just above the plasmon, is looked for only where the plasmon lies under 5 eV.", "The absorption of a small sphere of it in water has no strong, clear peak between 0.5 and 5 eV, but rises to 59 μm² per μm³ by 5 eV. The sphere's plasmon needs ε₁ near −3.5 and a small ε₂.", "The remaining notes are on the crystal's structure and ground state.", "DFT often gives a metal weak moments that the real one lacks, so this one's may not be real."]}, "run_times": {"this_property": ["r²SCAN single point with independent-particle optics (6 atoms, 12×12×12 k-mesh, 107 bands, k·p interpolation between the k-points, spin-polarised): 1.9 min on 4 vCPUs (AMD EPYC)."]}}